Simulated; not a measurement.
{"formula": "Rb2Cd2Si2O7", "space_group": "P-31m", "property": "band gap", "method": {"name": "HSE06, without phonons or spin–orbit coupling, but for the values that name the coupling", "program": "dft", "known_error": "In our tests on crystals other than halides to which it gave 4 to 6 eV, HSE06 missed 14 measured band gaps by 0.4 eV on average, nearly always too narrow, and 28 edges of absorption by as much, either way."}, "notes": ["HSE06's band edges were sought on its k-mesh, at points where the ground state's bands lie at or near their edges, and where its own levels pointed to a narrower gap. So a place that symmetry doesn't fix is usually taken from those bands, and is only rough.", "Coordinates of k are in the reciprocal axes of the conventional cell."], "structure": {"cell": {"a": 5.421, "c": 6.894}, "sites": [["Rb", "2c", "1/3", "2/3", 0], ["Cd", "2d", "1/3", "2/3", 0.5], ["Si", "2e", 0, 0, 0.2469], ["O", "1a", 0, 0, 0], ["O", "6k", 0.2911, 0, 0.3071]], "relaxed_in": "r²SCAN", "starting_structure": "a calculated one, made by putting other elements into a structure from the Materials Project or the Crystallography Open Database and relaxing it with the learned potential PET-OMat"}, "values": {"band_gap_eV": 4.25, "gap_type": "indirect", "valence_top_at": "near k = (0.33, 0.33, 0.49)", "conduction_bottom_at": "Γ", "least_direct_gap_eV": 4.69, "least_direct_gap_at": "Γ", "band_gap_with_spin_orbit_eV": 4.25}, "ground_state": {"method": "r²SCAN", "program": "dft", "energy_above_hull_meV_per_atom": 21, "band_gap_eV": 3.2, "magnetic_order": "none"}, "notes_on_the_results": {"notes": ["Spin–orbit coupling doesn't change the gap in r²SCAN on this structure, and so is taken not to change HSE06's."]}, "run_times": {"this_property": ["HSE06 single point with band energies (13 atoms, 48 k-points, bands at 2 k-points): 20 s on 16 vCPUs (Intel Xeon).", "r²SCAN+SOC single point with band energies (13 atoms, 81 k-points, with a search for the band edges over many further k-points): 10 s on 16 vCPUs (Intel Xeon).", "Together these used 8.0 vCPU-minutes.", "Of these, the runs added for a study of the band edges with spin–orbit coupling (methods run: r²SCAN+SOC) used 2.7 vCPU-minutes.", "A calculation may also rest on runs that weren't added for it."]}}